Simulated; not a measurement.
{"formula": "HoCuP2", "space_group": "P4/nmm", "property": "optical response and colour of a metal", "method": {"name": "r²SCAN", "program": "our DFT code", "known_error": "In our tests on 21 metals, its reflectance near 633 nm missed the measured one by 4 percentage points in the median, but by 19 to 28 in copper, TiN and AuAl₂, and in an earlier test by 38 in VN."}, "notes": ["The spectrum is that of independent particles, without local fields or spin–orbit coupling. The free electrons' damping isn't calculated, but taken as 0.1 eV. The transitions between bands are smeared by 0.1 eV, and their lifetimes, which would smooth peaks and dips, are left out.", "A reflectance is a flat surface's at normal incidence, and the colour is that of its mirror reflection in daylight. They and ε are means over polarisations. The film is free-standing and has that mean ε, and the sunlight is AM1.5G. The sphere is far smaller than the wavelength, and a value for a range is a mean over photon energy. The dip is the lowest clear local minimum from 390 to 750 nm, and its place is only rough.", "r²SCAN puts the filled d bands of Cu too high, so any transitions from them begin too low, in a true metal by some tenths of an eV. The 4f electrons of Ho are held in the core, so every transition from or to them is missing.", "The lowest plasmon is taken as the first energy at which ε₁ rises through zero with an ε₂ under 2, or under 5 if that zero is sharp. The strongest peak of energy loss can lie far higher. Over 8 eV ε₁ often grazes zero, so the plasmon can be many eV wide, and another zero could have counted. Its energy hasn't been tested against measurement.", "The remaining notes are on the crystal's structure and ground state.", "A real form can lie above another if it is made at high pressure or temperature. DFT can also misrank two forms, as r²SCAN puts rutile above anatase, and hcp Co above bcc.", "Ho is calculated as trivalent, with its 4f electrons held in the core, so their moment and levels are left out. Its PAW file is pslibrary's, regenerated with an added f projector that was set by agreement with VASP."], "caution": "The crystal's structure or ground state is in some doubt; see the notes after the results.", "values": {"unscreened_plasma_energy_of_free_electrons_eV": 5.27, "least_unscreened_plasma_energy_over_polarisations_eV": 1.23, "polarisation_of_plasmon_and_onset": "across c", "lowest_plasmon_eV": 18.1, "interband_onset_eV": null, "reflectance_percent": {"450 nm": 36, "550 nm": 43, "633 nm": 45, "650 nm": 46}, "permittivity_at_633_nm": {"ε1": 3.0, "ε2": 11}, "dip_in_reflectance": {"wavelength_nm": 450, "reflectance_percent": 36}, "interband_ε2": {"0.5 eV": 19, "0.75 eV": 21, "1 eV": 13, "1.25 eV": 11, "1.5 eV": 11, "2 eV": 11, "3 eV": 11, "5 eV": 8.8}, "colour_CIELAB": {"L*": 71, "a*": -1, "b*": 7, "C*": 7}, "sunlight_absorbed_by_an_opaque_piece_percent": 47, "daylight_through_a_10_nm_film_percent": 37, "width_of_hyperbolic_range_eV": 1.06, "absorption_of_a_small_sphere_in_water_um2_per_um3": {"400 to 700 nm": 17, "700 to 1350 nm": 6.6}, "mean_interband_ε2_from_800_to_2500_nm": 15}, "structure": {"origin_choice": 2, "cell": {"a": 3.696, "c": 9.693}, "sites": [["Ho", "2c", 0.25, 0.25, 0.2689], ["Cu", "2a", 0.75, 0.25, 0], ["P", "2b", 0.75, 0.25, 0.5], ["P", "2c", 0.25, 0.25, 0.8456]], "relaxed_in": "r²SCAN", "starting_structure": "a calculated one from the Materials Project"}, "ground_state": {"method": "r²SCAN", "program": "our DFT code", "energy_above_hull_meV_per_atom": 22, "magnetic_order_without_4f_moments": "none"}, "notes_on_the_results": {"notes": ["The free electrons' plasma energy is 5.27 eV (6.4 across c and 1.2 along c). The plasmon is given for light polarised across c, where the crystal conducts best. That polarisation's ε₁ first rises through zero at 2.08 eV, but with an ε₂ of 11 that is too damped to count as a plasmon. The lowest zero that is sharp, or has little loss, is the plasmon at 18.10 eV.", "Up to 8 eV, the mean ε₂ of the transitions between bands has local peaks of 21 at 0.6 eV and 14 at 4.2 eV. For light polarised across c, the ε₂ of the transitions between bands is already over 1 at 0.3 eV, the lowest energy that is looked at, so no onset is given. A clear window, in which it stays under 1 just above the plasmon, is looked for only where the plasmon lies under 5 eV.", "At 633 nm, by axis, ε is −1.7 + 10i across c and 12 + 13i along c. Depending on the polarisation, it reflects 47% across c and 42% along c, a contrast of 5 points.", "Between 0.5 and 5 eV, a small sphere of it in water absorbs with its most prominent peak at 2.48 eV, where its cross-section for each volume is 20 μm² per μm³ and ε is 0.90 + 8.8i for the polarisation that absorbs most. By 5 eV that cross-section has risen further, to 54. The sphere's plasmon needs ε₁ near −3.5 and a small ε₂.", "From 0.3 eV, the lowest energy that is looked at, to 1.36 eV the crystal is hyperbolic: ε₁ is negative for one polarisation and positive for another, and in both larger in size than ε₂. The loss matters least at 0.96 eV, where ε is −37 + 21i across c and 17 + 9.9i along c. Its upper end is set by the negative ε₁, and just beyond it ε is −11 + 11i across c.", "The remaining notes are on the crystal's structure and ground state.", "Another structure of this formula, one built by analogy in space group Pnma, lies 15 meV per atom below the crystal."]}, "run_times": {"this_property": ["Our DFT code, r²SCAN single point with independent-particle optics (8 atoms, 432 k-points, 50 empty bands): 7.0 min on 4 vCPUs (AMD EPYC)."]}}